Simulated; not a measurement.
{"material": "amorphous In₀.₆Hf₀.₄O₁.₇ on GaN", "family": "amorphous insulators on GaN and silicon carbide", "design": {"channel": "GaN", "host": "In", "guest": "Hf", "share": 0.4, "nitrogen": 0}, "what": "band alignment of amorphous In₀.₆Hf₀.₄O₁.₇ on GaN(0001)", "method": "The line-up is the mean of 10 stacks in r²SCAN, and the insulator's edges are the median of 6 vibrating cells in dielectric-dependent PBE0. All were quenched with the learned potential PET-MAD. The channel's edges are HSE06's, with spin–orbit coupling. The code is our DFT code, but for the channel's lattice and spin–orbit shift and the permittivity, which are VASP's. The interfaces are abrupt, with no interlayer. A stack has a gap if r²SCAN gives it over 0.3 eV at its one k-point. The others are averaged in, and the barriers are unsound if they are the majority. The optical permittivity is from r²SCAN in VASP.", "check_against_measurements": {"summary": "Barriers for holes were compared with 18 photoemission values from three groups, mostly of simple oxides on GaN. A change of insulator within one group's values was 0.63 eV off, against 1.03 eV for predicting no change, but among the metal oxides alone it was hardly better than predicting no change. Barriers for electrons failed the same check (1.6 eV off, no better than no change), and oxynitrides, the interface's own dipole and the other properties are unchecked.", "properties": {"barrier for holes": {"bar": "missed, with an error in a change of 0.63 eV, where 0.5 was allowed and predicting no change gives 1.03", "least_change_taken_as_resolved": "0.65 eV"}}, "failed": {"barrier for electrons": "an error in a change of 1.63 eV, against a bar of 0.50 and 1.60 for predicting no change"}}, "known_limit": "Against 12 measured cases on GaN and SiC, ten of this method's conduction edges were within about 0.8 eV, as often high as low. MgO's was about 3 eV too low, and that of an oxide of Al and Ti 1.5 eV too high. So a change in the barrier for electrons between insulators was no better than predicting none.", "caveats": ["By our own rule, a cell is partly crystallised if its cations' strongest Bragg peak is over half a perfect crystal's. Glassy ones have 0.15 to 0.4 of it, and some lie between.", "The hybrid's gaps of these glasses can miss those of real films by about 2 eV either way. Silica's is 9.9 eV against a measured 8.9 (Afanas'ev and Stesmans, 2000), and MgO's barriers on GaN are 2.3 eV for holes and 0.1 for electrons, against a measured 1.2 and 2.8 (Supardan and colleagues, 2019)."], "percent_of_stacks_with_a_gap": 100.0, "channel_gap_ev": 3.154, "values": {"electron_barrier_ev": -0.497, "hole_barrier_ev": 1.112, "insulator_gap_ev": 3.769, "density_g_cm3": 7.683, "optical_permittivity": 4.185}, "standard_errors_of_sampling": {"electron_barrier_ev": 0.092, "hole_barrier_ev": 0.083, "insulator_gap_ev": 0.098, "density_g_cm3": 0.042, "optical_permittivity": 0.042}, "partly_crystallised_but_counted_with_the_rest": {"stacks": "1 of 10", "cells_of_the_glass": "0 of 6"}, "definitions": "The barrier for holes is the channel's valence edge less the insulator's, and that for electrons is the insulator's conduction edge less the channel's. By our own rule, the glass's valence edge passes over one filled level for every 20 anions, which in oxides usually puts it 0.2 to 0.7 eV under the highest, and with nitrogen can put it further. Its conduction edge passes over up to as many empty levels that are spread over fewer than ten atoms.", "run_times": ["r²SCAN and HSE06 on the channel's crystal in our DFT code (4 atoms): 11 s on 16 vCPUs (Intel Xeon).", "melt, quench and vibrations of the glass with PET-MAD, 6 runs (108 atoms): 2,536 to 2,999 s each on 4 vCPUs (AMD EPYC).", "r²SCAN relaxation of the glass in our DFT code, 6 runs (108 atoms): 179 to 828 s each on 16 vCPUs (AMD EPYC, Intel Xeon).", "levels of the glass in our DFT code, once with HSE06 and twice with dielectric-dependent PBE0, 6 runs (108 atoms): 444 to 986 s each on 16 vCPUs (AMD EPYC, Intel Xeon).", "melt and quench of the insulator on the channel with PET-MAD, 10 runs (293 atoms): 1,024 to 2,036 s each on 16 vCPUs (AMD EPYC, Intel Xeon).", "r²SCAN relaxation of the stack in our DFT code, 10 runs (383 atoms): 410 to 1,141 s each on 16 vCPUs (AMD EPYC, Intel Xeon)."]}